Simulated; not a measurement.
{"formula": "C13H10BrN3O", "space_group": "P-1", "property": "refractive index and optical absorption", "method": {"name": "r²SCAN+rVV10 by independent particles, moved to HSE06's gap, without excitons, local fields, phonons or spin–orbit coupling", "program": "dft", "known_error": "In our tests on three crystals of molecules or rare-gas atoms the refractive index was 6 to 9% too high, partly because their relaxed cells are denser than the measured ones."}, "notes": ["Local fields, which are strong in a molecule or a molecular ion, would lower the index most along its bonds, and can halve the birefringence, though they hardly changed a carbonate's.", "The onsets rest on HSE06's gap, which is too narrow in such crystals, and leave out excitons, which lower a real edge and so take back much of that error, or reverse it. In our two tests, that gap lay 0.3 and 0.4 eV above the measured edge of absorption.", "Coordinates of k are in the reciprocal axes of the conventional cell.", "The remaining notes are on the crystal's structure and ground state.", "In a crystal of molecules, the gap in r²SCAN+rVV10 was typically 35 to 45% narrower than by G₀W₀ in our tests."], "values": {"refractive_index_at_long_wavelengths": 1.84, "electronic_permittivity": 3.37, "refractive_index_at_589_nm": 1.89, "refractive_index_at_589_nm_by_polarisation": {"at 11° from a": 1.66, "at 30° from c": 1.84, "at 15° from b": 2.14}, "birefringence_at_long_wavelengths": 0.412, "birefringence_at_589_nm": 0.475, "abbe_number": 20, "onset_of_direct_absorption_at_1_per_μm_eV": 4.13, "onset_above_band_gap_eV": 0.01, "onset_of_direct_absorption_at_10_per_μm_eV": 4.13, "direct_absorption_at_589_nm_per_μm": 0, "efficiency_of_an_ideal_solar_cell_0.5_μm_thick_by_direct_absorption_percent": 0.0}, "structure": {"cell": {"a": 4.003, "b": 10.297, "c": 14.474, "alpha": 107.14, "beta": 90.78, "gamma": 98.67}, "sites": [["C", "2i", 0.0242, 0.4197, 0.3417], ["C", "2i", 0.0518, 0.7809, 0.6106], ["C", "2i", 0.1046, 0.354, 0.4088], ["C", "2i", 0.1719, 0.3083, 0.0151], ["C", "2i", 0.1989, 0.6471, 0.7386], ["C", "2i", 0.2468, 0.3611, 0.9385], ["C", "2i", 0.2329, 0.1771, 0.01], ["C", "2i", 0.2583, 0.9985, 0.6157], ["C", "2i", 0.2726, 0.84, 0.694], ["C", "2i", 0.3927, 0.2849, 0.858], ["C", "2i", 0.3765, 0.1004, 0.9291], ["C", "2i", 0.3672, 0.9264, 0.2316], ["C", "2i", 0.4622, 0.1548, 0.8535], ["H", "2i", 0.0892, 0.1269, 0.4983], ["H", "2i", 0.0632, 0.3684, 0.0786], ["H", "2i", 0.1975, 0.463, 0.9421], ["H", "2i", 0.1717, 0.1358, 0.0696], ["H", "2i", 0.2623, 0.5932, 0.7888], ["H", "2i", 0.1935, 0.9834, 0.2074], ["H", "2i", 0.2779, 0.4049, 0.4715], ["H", "2i", 0.2257, 0.8581, 0.2676], ["H", "2i", 0.4563, 0.327, 0.7989], ["H", "2i", 0.4259, -0.0019, 0.9243], ["O", "2i", 0.317, 0.1078, 0.5957], ["N", "2i", 0.0468, 0.8799, 0.5646], ["N", "2i", 0.3492, 0.7786, 0.7574], ["N", "2i", 0.3963, 0.973, 0.6953], ["Br", "2i", 0.2323, 0.6043, 0.3593]], "relaxed_in": "r²SCAN+rVV10", "starting_structure": "a measured one from the Crystallography Open Database"}, "ground_state": {"method": "r²SCAN+rVV10", "program": "dft", "energy_above_hull_meV_per_atom": 238, "magnetic_order": "none"}, "notes_on_the_results": {"notes": ["Every transition is moved up by 0.78 eV, which makes the least direct gap 4.13 eV, as in HSE06. That is also its band gap, to within 0.02 eV.", "The transition across r²SCAN+rVV10's least direct gap, at a point near k = (0.07, 0.25, 0.25), is allowed: its Kane energy 2|p|²/m is 1.08 eV, as a mean over polarisations.", "Some polarisation reaches 1 per μm at 4.13 eV, and at 5.04 eV all of them do, a spread of 0.91 eV. The first polarisation lies at 19° from b and the last at 38° from a, 88° apart.", "Up to 11 eV, the mean ε₂, smoothed by 0.1 eV, has peaks of 2.6 at 4.3 eV, 5.4 at 6.3 eV, 1.1 at 8.1 eV and 3.1 at 10.2 eV.", "The remaining notes are on the crystal's structure and ground state.", "Its volume ends 7% smaller than in the measured structure from which it began. The calculation leaves out thermal and zero-point expansion."]}, "run_times": {"this_property": ["HSE06 single point with band energies (56 atoms, 12 k-points, bands at 6 k-points): 29 s on 32 vCPUs (AMD EPYC).", "r²SCAN+rVV10 single point with independent-particle optics (56 atoms, 36 k-points, 18-point k-mesh for the optics, 226 bands, k·p interpolation between the k-points): 45 s on 16 vCPUs (AMD EPYC).", "r²SCAN+rVV10 single point with independent-particle optics (56 atoms, 36 k-points, 1 k-point for the optics, 79 empty bands): 32 s on 16 vCPUs (AMD EPYC).", "Together these used 36 vCPU-minutes."]}}